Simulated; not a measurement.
{"title": "Zn dissolved in Ti₂N", "series": ["Guests in Ti₂N, between the sites", "Guests in Ti₂N, on the N site", "Guests in Ti₂N, on the Ti site", "Zn in conducting nitrides, between the sites", "Zn in conducting nitrides, on a metal's site", "Zn in conducting nitrides, on a non-metal's site"], "method": "Plane-wave PAW DFT in our DFT code, in a neutral periodic cell of the ideal crystal, of fixed size, at 0 K, with no zero-point energy or spin–orbit coupling. The learned potential PET-MAD-S 1.6 proposed starting structures, and gives none of the values. r²SCAN relaxed them with quicker settings: a 2×2×2 k-mesh, a smearing of 0.2 eV, coarser grids, larger cores for a host's late metals, and plane waves that fade out around 390 eV. r²SCAN's energies are single points at those structures, on a 6×6×6 mesh (interpolated from a coarser one) with that cutoff at 510 eV and a search for lower electronic and magnetic states, and are extrapolated from a smearing of 0.1 eV to none. PBEsol, RPBE and optB86b-vdW gave single points on the coarse mesh, with spin only where r²SCAN has moments and with those structures stretched to each one's own lattice, and take r²SCAN's correction for the mesh.", "definitions": "A solution energy is that of putting one guest atom in the crystal, and is positive where that costs energy. The guest comes from hexagonal close-packed Zn. A removed host atom goes to a reservoir at either of two limits. Each is where the host meets that pure element (hexagonal close-packed Ti; N₂ gas) or, if that comes first, where the other element's vacancies cost nothing. Each method has its own limits, which are named as in r²SCAN. These are outer bounds, which ignore antisites, the host's other compounds and any that the guest would form. A relaxation volume is by how much the defect would swell the crystal at a fixed shape (which the bulk modulus also assumes), from the cell's pressure. The strain energy is roughly what that swelling would take off the solution energy, and hasn't been taken off. A route's highest saddle includes the making of any vacancy, and so is its activation energy in equilibrium, along its easiest direction. Routes and sites that aren't listed aren't compared, and may be lower.", "known_errors": "These solution energies haven't been checked against measurements. Interstitials' barriers in compounds haven't been checked against measurements. In compounds, activation energies were on average 51% off the measured ones, and 9 of 10 were too high. That misses our mark for the values. In tests, a final mesh 1.6 times as dense moved 9 solution energies by 0.03 eV on average (0.9% of their size, and 0.06 eV at most). Cells of twice the size moved 15 solution energies by 0.05 eV on average (1.4% of their size, and 0.19 eV at most). VASP in our DFT code's place moved 9 solution energies by 0.01 eV on average (0.3% of their size, and 0.03 eV at most).", "host": {"name": "Ti₂N", "structure": "anti-rutile", "space_group": "P4_2/mnm (136)", "r²SCAN lattice constants, Å": [4.935, 4.935, 3.023], "r²SCAN bulk modulus, GPa": 217, "supercell": "96 sites, at least 11.57 Å from their images", "formation energy, eV per atom": {"r²SCAN": -1.47, "PBEsol": -1.47, "RPBE": -1.18, "optB86b-vdW": -1.45}, "r²SCAN chemical potentials, in eV from the pure elements'": {"Ti-rich": {"Ti": 0.0, "N": -4.4}, "N-rich": {"Ti": -2.2, "N": 0.0}}}, "sites": {"on the Ti site": {"solution energy, eV": {"against pure Ti": {"r²SCAN": 3.21, "PBEsol": 3.22, "RPBE": 3.03, "optB86b-vdW": 3.17}, "Ti-rich": {"r²SCAN": 3.21, "PBEsol": 3.22, "RPBE": 3.03, "optB86b-vdW": 3.17}, "N-rich": {"r²SCAN": 1.01, "PBEsol": 1.01, "RPBE": 1.26, "optB86b-vdW": 0.99}}, "agreement": "r²SCAN, PBEsol, RPBE and optB86b-vdW put its value against pure Ti from 3.03 to 3.22 eV, a spread of 6% of r²SCAN's value.", "in r²SCAN": {"guest's nearest atoms' distances, Å": {"N": [2.09, 2.16, 2.16]}, "guest's moment, μB": 0.0, "relaxation volume, Å³": 0.2, "those distances in the perfect crystal, Å": {"N": [2.07, 2.07, 2.07]}, "guest's distance from the site, Å": 0.06, "largest move of a host atom, Å": 0.07, "strain energy of the fixed cell, eV": 0.0, "atoms around the guest (x y z from it, Å)": "N -1.51 -1.45 0.00; N 1.05 1.10 1.53; N 1.05 1.10 -1.54; Ti -0.46 -2.42 1.49; Ti -0.47 -2.42 -1.50; Ti 2.02 2.07 0.00; Ti -2.46 -0.41 1.49; Ti -2.46 -0.41 -1.49; Ti 2.46 -0.39 1.51; Ti 2.46 -0.39 -1.52; Ti -0.44 2.51 1.51; Ti -0.44 2.51 -1.52; Ti 0.02 0.07 3.03; Ti 0.02 0.07 -3.04"}}, "on the N site": {"solution energy, eV": {"against pure N": {"r²SCAN": 7.41, "PBEsol": 7.6, "RPBE": 6.64, "optB86b-vdW": 7.49}, "Ti-rich": {"r²SCAN": 3.0, "PBEsol": 3.18, "RPBE": 3.08, "optB86b-vdW": 3.14}, "N-rich": {"r²SCAN": 7.41, "PBEsol": 7.6, "RPBE": 6.64, "optB86b-vdW": 7.49}}, "agreement": "r²SCAN, PBEsol, RPBE and optB86b-vdW put its value against pure N from 6.64 to 7.60 eV, a spread of 13% of r²SCAN's value.", "in r²SCAN": {"guest's nearest atoms' distances, Å": {"Ti": [2.29, 2.29, 2.34, 2.34, 2.34, 2.34]}, "guest's moment, μB": 0.0, "relaxation volume, Å³": 18.5, "those distances in the perfect crystal, Å": {"Ti": [2.07, 2.07, 2.07, 2.07, 2.07, 2.07]}, "guest's distance from the site, Å": 0.0, "largest move of a host atom, Å": 0.28, "strain energy of the fixed cell, eV": 0.2, "atoms around the guest (x y z from it, Å)": "Ti -1.62 -1.62 0.00; Ti 1.62 1.62 0.00; Ti -1.08 1.08 1.77; Ti -1.08 1.08 -1.77; Ti 1.08 -1.08 -1.77; Ti 1.08 -1.08 1.77; N 0.00 0.00 -3.12; N 0.00 0.00 3.12"}}, "added, as an interstitial": {"solution energy, eV": {"r²SCAN": 3.98, "PBEsol": 3.81, "RPBE": 3.92, "optB86b-vdW": 3.69}, "agreement": "r²SCAN, PBEsol, RPBE and optB86b-vdW put it from 3.69 to 3.98 eV, a spread of 7% of r²SCAN's value.", "in r²SCAN": {"form": "The guest lies off the sites, 1.93 Å from the nearest.", "guest's nearest atoms' distances, Å": {"Ti": [2.29, 2.29, 2.29, 2.29, 2.8, 2.8, 2.82, 2.82], "N": [2.65, 2.65, 2.66, 2.66]}, "guest's moment, μB": 0.0, "relaxation volume, Å³": 11.6, "atoms around the guest (x y z from it, Å)": "Ti -1.75 1.23 0.81; Ti 1.75 -1.23 0.80; Ti -1.23 -1.74 -0.82; Ti 1.23 1.74 -0.82; N 0.00 -2.55 0.74; N 0.00 2.55 0.74; N 2.55 0.00 -0.76; N -2.55 0.00 -0.76; Ti -0.97 -1.43 2.21; Ti 0.97 1.43 2.21; Ti -1.43 0.97 -2.22; Ti 1.43 -0.97 -2.22; N 2.50 -0.02 2.27; N -2.50 0.02 2.27; N 0.02 2.50 -2.28; N -0.02 -2.50 -2.28", "strain energy of the fixed cell, eV": 0.08}}}, "compared": {"Ti-rich": {"lowest of these sites": {"r²SCAN": "N site", "PBEsol": "N site", "RPBE": "Ti site", "optB86b-vdW": "N site"}, "each route's highest saddle over the guest on its lowest site, eV": {"as an interstitial": {"r²SCAN": 1.07, "PBEsol": 0.74, "RPBE": 0.99, "optB86b-vdW": 0.65}, "by Ti vacancies": {"r²SCAN": 6.03, "PBEsol": 6.07, "RPBE": 5.29, "optB86b-vdW": 5.8}}, "lowest of these routes": {"r²SCAN": "as an interstitial", "PBEsol": "as an interstitial", "RPBE": "as an interstitial", "optB86b-vdW": "as an interstitial"}}, "N-rich": {"lowest of these sites": {"r²SCAN": "Ti site", "PBEsol": "Ti site", "RPBE": "Ti site", "optB86b-vdW": "Ti site"}, "each route's highest saddle over the guest on its lowest site, eV": {"as an interstitial": {"r²SCAN": 3.06, "PBEsol": 2.91, "RPBE": 2.76, "optB86b-vdW": 2.8}, "by Ti vacancies": {"r²SCAN": 3.62, "PBEsol": 3.83, "RPBE": 3.51, "optB86b-vdW": 3.6}}, "lowest of these routes": {"r²SCAN": "as an interstitial", "PBEsol": "as an interstitial", "RPBE": "as an interstitial", "optB86b-vdW": "as an interstitial"}}}, "run_times": ["r²SCAN relaxation of the perfect supercell, in our DFT code (96 atoms): 59 s on 16 vCPUs (AMD EPYC).", "r²SCAN single points at the full cutoff, on the fine mesh with a search for lower electronic states, and on the coarse mesh, in our DFT code, 6 runs (96 to 97 atoms): 549 to 2,223 s each on 16 vCPUs (AMD EPYC, Intel Xeon).", "single points in PBEsol, RPBE, optB86b-vdW, in our DFT code, 4 runs (96 to 97 atoms): 85 to 643 s each on 8 vCPUs (AMD EPYC, Intel Xeon).", "relaxations of a reference crystal or molecule in each functional, in our DFT code, 8 runs (2 to 6 atoms): 7 to 43 s each on 8 vCPUs (AMD EPYC).", "a search for single sites' forms with the learned potential PET-MAD-S 1.6, which only proposes structures, 2 runs (96 atoms): 94 to 105 s each on 4 vCPUs (AMD EPYC).", "r²SCAN relaxations of one site, in our DFT code, 2 runs (96 atoms): 57 to 111 s each on 8 vCPUs (AMD EPYC, Intel Xeon).", "a search for forms and paths with the learned potential PET-MAD-S 1.6, which only proposes structures (97 atoms): 758 s on 8 vCPUs (Intel Xeon).", "a stretch of the search for the lowest path, which is many r²SCAN relaxations and elastic bands, in our DFT code (97 atoms): 1,829 s on 16 vCPUs (AMD EPYC)."]}